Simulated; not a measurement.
{"formula": "Ti3Au2Al", "space_group": "P4/mmm", "property": "plasma frequency and Fermi velocity", "method": {"name": "r²SCAN", "program": "The DFT code and BoltzTraP2 26.3.1", "known_error": "In our tests on 28 metals, its plasma frequencies missed the measured ones by 13% in the median and were mostly too high, most of all in the magnets Fe and FeSn, at 1.7 and 2.6 times the measured."}, "notes": ["BoltzTraP2 interpolated the bands from 207 irreducible k-points. The sums over the Fermi surface are at 300 K, without spin–orbit coupling. The plasma frequency is Drude's, unscreened. All electrons are taken to have one mean free path λ, which isn't calculated. Correlations that make electrons heavier are left out.", "These are the figures of the magnetic order that is given, and can change much with that order.", "The remaining notes are on the crystal's structure and ground state.", "r²SCAN can give a metal moments that are too large, or that the real one lacks, and can choose the wrong order."], "values": {"plasma_frequency_eV": 4.58, "rms_fermi_velocity_1e5_m_per_s": 4.87, "resistivity_times_mean_free_path_1e-16_ohm_m2": 12.5, "lowest_plasma_frequency_eV": 2.91, "highest_plasma_frequency_eV": 5.22, "resistivity_times_mean_free_path_along_best_axis_1e-16_ohm_m2": 9.84, "resistivity_times_mean_free_path_along_worst_axis_1e-16_ohm_m2": 27.6, "spin_polarisation_of_current_percent": -4}, "structure": {"cell": {"a": 2.891, "c": 11.965}, "sites": [["Ti", "1a", 0, 0, 0], ["Ti", "2g", 0, 0, 0.3352], ["Au", "2h", 0.5, 0.5, 0.1672], ["Al", "1d", 0.5, 0.5, 0.5]], "relaxed_in": "r²SCAN", "starting_structure": "a calculated one from the Alexandria database"}, "ground_state": {"method": "r²SCAN", "program": "dft", "energy_above_hull_meV_per_atom": 64, "magnetic_order": "ferrimagnetic"}, "notes_on_the_results": {"notes": ["The plasma frequency is 5.22 eV in the ab plane and 2.91 along c, with a root mean square of 4.58.", "The resistivity times λ is 9.84 × 10⁻¹⁶ Ω m² in the ab plane and 27.6 along c, with a harmonic mean of 12.5.", "The mean plasma frequency is 3.18 eV for the majority spin and 3.30 eV for the minority spin, which add in squares. In these sums the two spins have 0.33 and 0.24 states per eV and atom, with root-mean-square velocities of 4.44 and 5.41 × 10⁵ m/s. With one relaxation time, the current's spin polarisation is 4%, in favour of the minority spin."]}, "run_times": {"this_property": ["r²SCAN single point with band energies (6 atoms, 864 k-points, bands at 90 k-points, spin-polarised): 36 s on 4 vCPUs (Intel Xeon).", "r²SCAN single point with band energies, 2 runs (6 atoms, 864 k-points, spin-polarised): 11 s (bands at 320 k-points) and 18 s (bands at 207 k-points) on 16 vCPUs (Intel Xeon).", "BoltzTraP2, band interpolation and Boltzmann transport, 2 runs (6 atoms, 10 bands): 13 s (207 irreducible k-points) and 16 s (90 irreducible k-points) on 4 vCPUs (Intel Xeon).", "Together these used 12 vCPU-minutes."]}}